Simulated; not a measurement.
{"formula": "BeSnP2", "space_group": "I-42d", "property": "Pockels effect", "method": {"name": "r²SCAN perturbation theory for χ⁽²⁾, the Raman tensors, the Born charges and the vibrations at Γ, in a clamped cell at 0 K and at low optical frequency", "program": "The DFT code, with our own scripts for combining those by Veithen, Gonze and Ghosez's formula", "known_error": "In our tests on three crystals whose gaps in r²SCAN are under 1.5 eV, CdSe's r was 0.9 times the measured one, GaAs's 1.4 times, and CuCl's had the wrong sign."}, "notes": ["r is in Voigt's notation, with x, y and z along a, b and c. Symmetry gives the entries that aren't listed, and all change sign in the inverted crystal.", "Each largest value is over all polarisations of the light and directions of the field. The field's sense, which isn't given, is the one that makes r positive, and its parts' signs follow that.", "A field E changes the refractive index n by −n³rE/2.", "A direction in square brackets is a lattice vector's.", "The values leave out spin–orbit coupling.", "The remaining notes are on the crystal's structure and ground state.", "The gap in r²SCAN is typically 20 to 30% too narrow, by our tests."], "structure": {"cell": {"a": 5.408, "c": 10.874}, "sites": [["Be", "4a", 0, 0, 0], ["Sn", "4b", 0, 0, 0.5], ["P", "8d", 0.1986, 0.25, 0.125]], "relaxed_in": "r²SCAN", "starting_structure": "a calculated one from the Materials Project"}, "values": {"largest_r_pm_per_V": 1.26, "largest_n3r_pm_per_V": 40.0, "largest_n3r_over_the_permittivity_along_the_field_pm_per_V": 3.39, "of_the_largest_r": {"light_polarised": "along [110]", "field": "along c", "electrons_part_pm_per_V": 1.19, "ions_part_pm_per_V": 0.07, "clamped_permittivity_along_the_field": 11.8, "vibrations_that_give_most": [{"frequency_cm-1": 171, "part_pm_per_V": 1.07, "kinetic_energy": "55% on P, 27% on Sn and 18% on Be"}, {"frequency_cm-1": 357, "part_pm_per_V": -0.75, "kinetic_energy": "89% on P and 11% on Sn"}, {"frequency_cm-1": 569, "part_pm_per_V": -0.25, "kinetic_energy": "77% on Be and 23% on P"}]}, "r_pm_per_V": {"r63": -1.26, "r41": -0.82}, "electrons_parts_pm_per_V": {"r63": -1.19, "r41": -1.26}, "ions_parts_pm_per_V": {"r63": -0.07, "r41": 0.45}, "refractive_indices_for_light_polarised": {"across c": 3.162, "along c": 3.071}}, "ground_state": {"method": "r²SCAN", "program": "dft", "energy_above_hull_meV_per_atom": 5, "magnetic_order": "none"}, "notes_on_the_results": {"notes": ["The electrons' response keeps r²SCAN's own gap, which is about 1.2 eV on its k-mesh, though a mesh can miss the band edges. The cell is clamped, as above its acoustic resonances, so the part that a piezoelectric strain adds is left out.", "The product n³r is largest for about the same light and field as r.", "The ratio of n³r to the clamped permittivity along the field is largest for about the same light and field as r."]}, "run_times": {"this_property": ["r²SCAN DFPT Raman tensors and χ⁽²⁾ with their ground state (8 atoms, 5×5×5 k-mesh, 9×9×9 k-mesh for the density and further k-points of its own for the field's response): 2.3 min on 16 vCPUs (AMD EPYC).", "r²SCAN DFPT Γ-point phonons, permittivity and Born charges with their ground state (8 atoms, 147 k-points, 8×8×8 k-mesh for the density and further k-points of its own for the field's response): 29 s on 16 vCPUs (AMD EPYC).", "Together these used 45 vCPU-minutes."]}}